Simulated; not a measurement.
{"formula": "ScNiGa3", "space_group": "Pnma", "property": "Bader charges", "method": {"name": "r²SCAN, with Bader's analysis of the density", "program": "our DFT code", "known_error": "In our tests on over 100 crystals, our DFT code's and VASP's mean charges of an element differed by 0.01 e in the median, and by about 0.3 e at most, in perchlorates, where our DFT code's match a calculation with all the electrons."}, "notes": ["Sites are numbered by element in the order of the structure's list, and are given only where an element's atoms differ by 0.05 e or more.", "A Bader charge is not an oxidation state: in a salt it's usually smaller, and in an alloy it also counts how the atoms share the space.", "Our own script averages the atoms' charges, and gives any maximum of the density on a bond between two like atoms of a non-metal or metalloid to those atoms.", "Electrons between the atoms, as in an electride, count as an atom's unless the density has a maximum there."], "values": {"mean_charges_e": {"Sc": 1.51, "Ni": -0.78, "Ga": -0.24}, "charges_of_unlike_sites_e": {"Ga1": -0.13, "Ga2": -0.28, "Ga3": -0.32}, "mean_basin_volumes_Å3": {"Sc": 12.2, "Ni": 14.4, "Ga": 17.6}}, "structure": {"cell": {"a": 7.901, "b": 3.937, "c": 10.191}, "sites": [["Sc", "4c", 0.1973, 0.25, 0.016], ["Ni", "4c", 0.1057, 0.25, 0.3538], ["Ga", "4c", 0.0597, 0.25, 0.5862], ["Ga", "4c", 0.3546, 0.25, 0.715], ["Ga", "4c", 0.3963, 0.25, 0.311]], "relaxed_in": "r²SCAN", "starting_structure": "a calculated one from the Alexandria database"}, "ground_state": {"method": "r²SCAN", "program": "our DFT code", "energy_above_hull_meV_per_atom": 33, "magnetic_order": "none"}, "run_times": {"this_property": ["Our DFT code, r²SCAN single point with Bader charges (20 atoms, 280 k-points): 43 s on 16 vCPUs (AMD EPYC)."]}}